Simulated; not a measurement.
{"guest": "Cl", "face": "W(100)", "about": "Cl in place of W, from the face inwards. That bears on whether it gathers at the face of a growing film of W, or is buried in it.", "method": "Plane-wave PAW DFT in VASP 6.6.1, with its usual datasets at 450 eV. rev-vdW-DF2 made the structures, from the proposals of the learned potential PET-MAD. RPBE, BEEF-vdW and r²SCAN+rVV10 are single points on those, with all lengths scaled to each one's own lattice. The face is an ideal one, in a small cell with no other defect, and energies are electronic unless they say otherwise. The slab is W56, 9.4 Å thick with its lowest 16 atoms held, in a cell of 0.81 nm² by 23 Å. Its k-mesh is 3×3 for structures and 4×4 shifted for energies, which are extrapolated from a Gaussian smearing of 0.2 eV, and have a dipole correction. The slab's runs have no spin, and each state was tested for a magnet from one start in rev-vdW-DF2. Against rev-vdW-DF2's, lengths are +0.8% in RPBE, +0.5% in BEEF-vdW, -0.1% in r²SCAN+rVV10. The guest is counted from HCl less ½ H2, in the gas, and the atom that it replaces from solid W.", "search": "One W atom was replaced in each of 4 of its planes. At each site, PET-MAD relaxed 32 starts up to 1.5 Å off the site, and DFT the lowest one or two that stayed within 2.4 Å of it and left the other atoms on theirs. Any structure in which whole planes of the film had slid was set aside, even if lower, since these values are for the unfaulted film. The guest may be lower between the atoms, on top of the face, or where a neighbour has filled the site, none of which is sought here, and nor is any barrier.", "known_errors": ["Our check against measurements, mostly quoted ones, had only lone atoms in pure metals, with no halogen and only two on a lattice site. It added the interstitials' zero-point energies. For the deepest H's energy against the enthalpy of solution in the bulk, in 14 cases (H), rev-vdW-DF2 was off by a mean 0.11 eV (24% of their mean size), and by 21% in the changes between them, which met our mark. The first figure is 42% in RPBE, 52% in BEEF-vdW and 23% in r²SCAN+rVV10. For the face's state against the deepest, beside the enthalpy of segregation, in 15 cases (C, S, Si and H), rev-vdW-DF2 was off by a mean 0.29 eV (23% of their mean size), and by 56% in the changes between them, which missed our mark. The first figure is 25% in RPBE, 25% in BEEF-vdW and 30% in r²SCAN+rVV10. Those on a lattice site were off by 0.70 eV (50%) and 0.75 eV (79%), against measurements that we had marked beforehand as weak.", "In random samples, the differences between a case's states and tops moved by a mean 0.01 eV (1% of their mean size) and at most 0.10 eV, in 174 cases, with two more k-points each way in rev-vdW-DF2. Lone atoms' formation energies then moved by a mean 0.01 eV (1% of their mean size) and at most 0.14 eV, in 171 cases. The Bader charges' grid wasn't tested.", "Our DFT code, a second code with its own datasets, differed on the energies between states and tops by a mean 0.02 eV (1% of their mean size) and at most 0.14 eV, in 122 cases, and in r²SCAN+rVV10 by a mean 0.02 eV (1% of their mean size) and at most 0.15 eV, in 122 cases. It didn't repeat the formation energies.", "On lattice sites, a larger slab moved those differences in rev-vdW-DF2 by a mean 0.11 eV (13% of their mean size) and at most 0.53 eV, in 18 cases, and the formation energies by a mean 0.09 eV (5% of their mean size) and at most 0.59 eV, in 20 cases.", "Between the atoms, a larger slab moved those differences in rev-vdW-DF2 by a mean 0.08 eV (4% of their mean size) and at most 0.37 eV, in 9 cases, and the formation energies by a mean 0.05 eV (4% of their mean size) and at most 0.20 eV, in 9 cases.", "With three times the starts, on the same potential, 1 of 119 states and 1 of 15 tops were new or over 0.05 eV lower."], "sites": [{"site_under_the_outermost_atoms_Å": 0.0, "outcome": "No minimum was found with the guest on that site. DFT's starts ended 2 with the guest over 2.4 Å from the site."}, {"site_under_the_outermost_atoms_Å": 1.5, "outcome": "No minimum was found with the guest on that site. DFT's starts ended 1 with one of the film's atoms moved by over 1.5 Å and 1 with the guest over 2.4 Å from the site."}, {"site_under_the_outermost_atoms_Å": 3.1, "the_guest_lies": "in the site", "formation_energy_eV": {"rev-vdW-DF2": 4.56, "RPBE": 5.38, "BEEF-vdW": 5.14, "r²SCAN+rVV10": 5.23, "range": "0.82 eV, 16% of their mean size", "signs": "agree"}, "energy_over_that_at_4.6_Å_eV": {"rev-vdW-DF2": -0.53, "RPBE": -0.48, "BEEF-vdW": -0.49, "r²SCAN+rVV10": -0.54, "range": "0.06 eV, 12% of their mean size", "signs": "agree"}, "in_rev-vdW-DF2": {"move_off_the_site_Å": 0.51, "height_over_the_clean_face's_outermost_atoms_Å": -3.58, "nearest_neighbours_Å": {"W": [2.48, 2.49, 2.49, 2.49, 2.73, 3.02]}, "bader_charge_e": -0.73, "largest_move_of_a_film_atom_Å": 0.08, "it_and_its_neighbours_Å": "Cl 0.00 0.00 -3.58; W -2.25 0.00 -4.64; W 0.01 -2.25 -4.63; W 0.01 2.25 -4.63; W 2.26 0.00 -4.63; W 0.01 0.00 -6.31; W -2.17 0.00 -1.49"}}, {"site_under_the_outermost_atoms_Å": 4.6, "the_guest_lies": "in the site", "formation_energy_eV": {"rev-vdW-DF2": 5.09, "RPBE": 5.85, "BEEF-vdW": 5.63, "r²SCAN+rVV10": 5.77, "range": "0.76 eV, 14% of their mean size", "signs": "agree"}, "in_rev-vdW-DF2": {"move_off_the_site_Å": 0.53, "height_over_the_clean_face's_outermost_atoms_Å": -4.11, "nearest_neighbours_Å": {"W": [2.43, 2.47, 2.47, 2.51, 2.77]}, "bader_charge_e": -0.74, "largest_move_of_a_film_atom_Å": 0.14, "it_and_its_neighbours_Å": "Cl 0.00 0.00 -4.11; W 2.20 0.00 -3.09; W -0.01 -2.25 -3.09; W -0.01 2.25 -3.09; W -2.29 0.00 -3.09; W -0.07 0.00 -1.34"}}], "run_times": ["rev-vdW-DF2 single points on a crystal at several volumes in VASP (1 atoms): 403 s on 16 vCPUs (AMD EPYC).", "RPBE single points on a crystal at several volumes in VASP (1 atoms): 21 s on 16 vCPUs (AMD EPYC).", "BEEF-vdW single points on a crystal at several volumes in VASP (1 atoms): 228 s on 16 vCPUs (Intel Xeon).", "r²SCAN+rVV10 single points on a crystal at several volumes in VASP (1 atoms): 94 s on 16 vCPUs (AMD EPYC).", "a search with the learned potential PET-MAD, 5 runs (56 atoms): 56 to 196 s each on 16 vCPUs (AMD EPYC).", "rev-vdW-DF2 relaxation of a slab in VASP, with the learned potential PET-MAD choosing the steps, 10 runs (56 atoms): 1,185 to 5,196 s each on 16 vCPUs (AMD EPYC, Intel Xeon).", "rev-vdW-DF2 single point on a slab in VASP, with Bader's charges by critic2, 5 runs (56 atoms): 778 to 1,070 s each on 16 vCPUs (AMD EPYC).", "RPBE, BEEF-vdW and r²SCAN+rVV10 single points on a slab in VASP, 3 runs (56 atoms): 3,447 to 5,602 s each on 16 vCPUs (AMD EPYC, Intel Xeon).", "rev-vdW-DF2 test for spin in VASP, 3 runs (56 atoms): 2,274 to 5,316 s each on 16 vCPUs (AMD EPYC).", "rev-vdW-DF2 relaxation of a molecule, and its single points in four functionals, in VASP, 2 runs (2 atoms): 132 to 182 s each on 16 vCPUs (AMD EPYC)."]}